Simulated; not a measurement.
{"formula": "NaMo3O4(PO4)3", "space_group": "P-1", "property": "magnetic ordering temperature, exchange couplings and magnons", "method": {"name": "r²SCAN+U (U = 2.7 eV on Mo) fit to collinear orders' energies, with a classical Monte Carlo", "program": "The DFT code and UppASD 6.0.2", "known_error": "On oxides and fluorides with a U it was mostly too low, and came within a quarter of the measured ordering temperature for 7 of 9 in our first test but only 1 of 11 in a second, where it gave 0.1 to 2 times the measured one, and it was far too high for a ferromagnetic iodide."}, "notes": ["These values belong to the calculated collinear order, which may well not be the real one, and another order would have others.", "The couplings are from the energies of collinear orders, with the relaxed crystal held. 26 runs were made, in cells of up to 92 atoms. The k-meshes have 12 to 18 points.", "The model leaves out anisotropy, which can hold a collinear order against a small gain.", "The Curie–Weiss temperature is much rougher than an ordering temperature, and can have the wrong sign where couplings compete.", "A coupling's neighbours are the number of such pairs that an atom of its first site has, on average.", "With the same couplings, quantum spins S would have mean-field and Curie–Weiss temperatures (S + 1)/S times as large as these classical ones.", "With a U the couplings and magnons may still be too strong. Classical spins order too low, which can hide that in the temperature.", "An element's sites are numbered as they come in the structure.", "The remaining notes are on the crystal's structure and ground state.", "The gap in r²SCAN+U may be too narrow, but a U on Mo or W can also open a gap in a crystal that is really a metal.", "r²SCAN+U can choose the wrong magnetic order, or give one to a crystal that really has none.", "A U can give moments to a compound with one d electron that really has none, as it does the metal SrVO₃, and VO₂, whose ions really pair."], "caution": "Some of these results are doubtful; see the notes after them.", "structure": {"cell": {"a": 6.421, "b": 7.596, "c": 12.842, "alpha": 79.6, "beta": 78.93, "gamma": 82.52}, "sites": [["Na", "2i", 0.0909, 0.3117, 0.3252], ["Mo", "2i", 0.0863, 0.2536, 0.8375], ["Mo", "2i", 0.2966, 0.7871, 0.4613], ["Mo", "2i", 0.4372, 0.7956, 0.8542], ["P", "2i", 0.0769, 0.1613, 0.1021], ["P", "2i", 0.1892, 0.1484, 0.5795], ["P", "2i", 0.4399, 0.5141, 0.6839], ["O", "2i", 0.0197, 0.248, 0.5138], ["O", "2i", 0.0811, 0.9603, 0.101], ["O", "2i", 0.1029, 0.5773, 0.1806], ["O", "2i", 0.1226, 0.2656, 0.9885], ["O", "2i", 0.1372, 0.7648, 0.835], ["O", "2i", 0.1209, 0.1739, 0.6964], ["O", "2i", 0.2116, 0.9455, 0.5797], ["O", "2i", 0.2497, 0.1933, 0.1641], ["O", "2i", 0.2789, 0.5912, 0.6105], ["O", "2i", 0.2935, 0.9669, 0.3645], ["O", "2i", 0.3418, 0.3891, 0.7837], ["O", "2i", 0.3584, 0.5821, 0.3756], ["O", "2i", 0.3602, 0.0206, 0.8576], ["O", "2i", 0.3957, 0.231, 0.5264], ["O", "2i", 0.4037, 0.6901, 0.9809], ["O", "2i", 0.4791, 0.332, 0.2726]], "relaxed_in": "r²SCAN+U (U = 2.7 eV on Mo)", "starting_structure": "a measured one from the Crystallography Open Database"}, "values": {"curie_temperature_K": null, "mean_field_temperature_K": null, "curie_weiss_temperature_K": -13, "model_keeps_the_order": false, "magnon_bandwidth_meV": null, "mean_spins_with_what_they_induce_μB": {"Mo1": 1.0, "Mo2": 1.0}, "chief_couplings": [{"pair": "Mo2–Mo2", "distance_Å": 4.74, "neighbours": 1, "spins": "parallel", "J_meV": 0.93}, {"pair": "Mo2–Mo2", "distance_Å": 4.76, "neighbours": 1, "spins": "parallel", "J_meV": 0.44}, {"pair": "Mo2–Mo2", "distance_Å": 4.83, "neighbours": 1, "spins": "parallel", "J_meV": 0.12}, {"pair": "Mo2–Mo2", "distance_Å": 6.42, "neighbours": 2, "spins": "parallel", "J_meV": -0.61}, {"pair": "Mo1–Mo2", "distance_Å": 4.98, "neighbours": 1, "spins": "opposed", "J_meV": -3.34}, {"pair": "Mo1–Mo2", "distance_Å": 5.01, "neighbours": 1, "spins": "opposed", "J_meV": 0.15}, {"pair": "Mo1–Mo2", "distance_Å": 5.78, "neighbours": 1, "spins": "opposed", "J_meV": 0.07}, {"pair": "Mo1–Mo2", "distance_Å": 6.34, "neighbours": 1, "spins": "opposed", "J_meV": -0.22}, {"pair": "Mo1–Mo1", "distance_Å": 5.2, "neighbours": 1, "spins": "parallel", "J_meV": -0.58}, {"pair": "Mo1–Mo1", "distance_Å": 6.42, "neighbours": 2, "spins": "parallel", "J_meV": 0.01}]}, "ground_state": {"method": "r²SCAN+U", "program": "dft", "energy_above_hull_meV_per_atom": 3, "magnetic_order": "ferrimagnetic"}, "notes_on_the_results": {"notes": ["They are fitted to E = −Σ J e·e over pairs of unit vectors, so a positive J favours parallel spins. There are 16 couplings, out to 7.9 Å, which take in those of longer bonds. Of the couplings, 6 are too small to tell from none, and taken as none. The fit misses the energies by 0.00 meV per spin, where those energies span 4.2 meV per spin. One of the orders lies 0.60 meV per spin below the calculated order.", "All of one atom's couplings add up to: Mo1 +2.78, Mo2 +3.61 meV. In such a sum each counts as positive where it favours this order. In the model, parallel spins lie 3.3 meV per spin above this order, with the structure held.", "Cooled in UppASD, the model ends in a spiral or canted state, 0.67 meV per spin below this order. That gain is 29.4% of the cooled state's energy. In that state the Mo1–Mo1 pairs at 5.20 Å that are parallel in this order have a mean cosine of −1.00, and the Mo2–Mo2 pairs at 6.42 Å that are parallel in this order have a mean cosine of −0.81.", "In a classical Monte Carlo (UppASD) the cooled state orders at 2.8 K, against 18 K in mean field. Since that state isn't the collinear order that was calculated, neither of its temperatures is given as a value. In one direction the order has next to no stiffness, so the Monte Carlo's figure depends much on the shape of the sample that was simulated, and isn't given as a value.", "The remaining notes are on the crystal's structure and ground state.", "Its opposed Mo moments are equal, as in an antiferromagnet, and it counts as ferrimagnetic only because no symmetry relates their sites."]}, "run_times": {"this_property": ["r²SCAN+U single point, 26 runs (spin-polarised): from 21 s (46 atoms, 18 k-points) to 93 s (92 atoms, 12 k-points) on 16 vCPUs, summing to 20 min.", "UppASD, classical Heisenberg Monte Carlo temperature scan with the model's ground state (4 spins and 16 couplings per cell, supercells of some thousands of spins): 69 s on 16 vCPUs (AMD EPYC).", "Together these used 5.7 vCPU-hours."]}}